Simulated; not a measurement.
{"material": "TiTe on β-Ga₂O₃(100)", "family": "contacts to zinc oxide and gallium oxide", "design": {"semiconductor": "beta-Ga2O3", "face": "(100)", "contact": "TiTe"}, "name": "TiTe on β-Ga₂O₃(100)", "semiconductor": "beta-Ga2O3", "semiconductor_face": "(100)", "contact": "TiTe", "contact_structure": "relaxed from COD 1539681", "contact_space_group": "P6_3/mmc", "spin": "none, so any magnetic order is left out", "terminating_element": null, "segregated_element": null, "method": "Periodic cells of alternating semiconductor and contact, each with two interfaces and its own orientation of the contact, which takes the strain. The learned potential PET-MAD chose each cell's endings and arrangement. The DFT code then relaxed all but the semiconductor's middle in r²SCAN (PAW, 480 eV). A barrier joins r²SCAN's Fermi level to the bulk's HSE06 band edges through the electrostatic potential in that middle. It and the interface energy are means of the cell's two interfaces. The interface energy is against the bulk semiconductor and the strained contact, whose strain energy is the learned potential's, at the chemical potentials given, which are in the middle of any range that is left free, and against the pure element for any added atoms. That with no reservoir has each cell at the potentials that favour it least, of those that the two crystals allow. A relaxation has settled once its forces are under 0.12 eV/Å and the next step promises under 0.03 eV, or once they are under 0.35 eV/Å and two steps have gained under 0.03 eV.", "check_against_measurements": {"summary": "This method failed its comparison with measurements on such contacts. Against published electron barriers of 28 contacts on ZnO and β-Ga₂O₃, it was 0.57 eV off (root mean square), and 0.28 eV too low on average. The difference between two contacts was 0.75 eV off, which is worse than the 0.25 eV of predicting none, as it makes barriers vary with the metal far more than measured ones do. Compounds and interface energies are unchecked. That comparison came before the search was made to favour stoichiometric faces, and a rerun of most of its cases was still worse than predicting none. The calculated gaps of ZnO and β-Ga₂O₃ are only 2.50 and 4.19 eV, against a measured 3.35 (as quoted in Allen's thesis, University of Canterbury, 2008) and 4.88 (as quoted by Mock et al., Physical Review B 96, 245205, 2017), so hole barriers are probably too low. So these values are this method's, and aren't known to be a real contact's.", "properties": {}}, "notes": ["every interface is clean and at 0 K; the search lets the outer 3 to 4 Å of each crystal mix, which for a reactive metal can take up most or all of the contact, as that may be only 11 Å thick", "the search is short and can miss the lowest arrangement, and the barriers have no image lowering or band bending", "the k-mesh is shifted to leave out the zone's centre, so states at a band's very edge aren't sampled; a negative barrier means that the Fermi level lies in the band, and its size is rough", "in choosing the cells, any more or less O than a stoichiometric face has was priced at whichever end of the semiconductor's range of chemical potentials favours it least"], "caution": "Some of these results are doubtful; see the notes after them.", "electron_barrier_eV": -0.19, "hole_barrier_eV": 4.37, "hse06_band_gap_eV": 4.19, "interface_energy_J_per_m2": -3.7, "interface_energy_with_no_reservoir_J_per_m2": -0.86, "values_are": "means over the cells", "cells_without_a_result": 0, "barrier_standard_error_eV": 0.33, "barrier_standard_error_is": "from the difference between a cell's two interfaces", "chemical_potentials_against_the_elements_eV": {"Ga": -2.61, "O": -1.74, "Ti": -0.69, "Te": -0.69}, "cells": [{"contact_face": "(0001)", "contact_strains_percent": [4.5, -5.3], "area_angstrom2": 35.3, "formula": "Ga34O57Te12Ti15", "electron_barrier_eV": -0.19, "hole_barrier_eV": 4.37, "interface_energy_J_per_m2": -3.7, "rough_electron_barriers_at_the_semiconductors_upper_and_lower_faces_from_the_field_in_its_middle_eV": [0.14, -0.52], "k_mesh": [6, 6, 1], "largest_force_eV_per_angstrom": 0.073, "relaxation_settled": true, "thickest_mixed_layer_angstrom": 1.5, "contact_atoms": 27, "contact_atoms_over_3.6_angstrom_from_the_semiconductors": 16, "structure_from_the_learned_potential": {"lattice_angstrom": [[-6.077, 0.0, 0.0], [-3.038, -5.808, 0.0], [1.52, 1.676, 43.586]], "species": ["Te", "Te", "Te", "Ti", "Ti", "Ti", "Ti", "O", "O", "O", "O", "O", "O", "O", "O", "Ga", "Ga", "Ga", "Ga", "O", "O", "O", "O", "Ga", "Ga", "Ga", "Ga", "O", "O", "O", "O", "O", "O", "O", "O", "Ga", "Ga", "Ga", "Ga", "O", "O", "O", "O", "Ga", "Ga", "Ga", "Ga", "O", "O", "O", "O", "O", "O", "O", "O", "Ga", "Ga", "Ga", "Ga", "O", "O", "O", "O", "Ga", "Ga", "Ga", "Ga", "O", "O", "O", "O", "O", "O", "O", "O", "Ga", "Ga", "Ga", "Ga", "O", "O", "O", "O", "Ga", "Ga", "Ga", "Ga", "O", "O", "O", "O", "O", "O", "Ti", "Ti", "O", "O", "Ga", "Ga", "O", "Te", "Te", "Te", "Ti", "Ti", "Ti", "Te", "Te", "Te", "Ti", "Ti", "Ti", "Te", "Te", "Te", "Ti", "Ti", "Ti"], "cartesian_positions_angstrom": [[-4.508, -5.786, -15.959], [-7.567, -3.876, -15.886], [-4.527, -1.89, -15.88], [-4.56, -4.471, -13.197], [-1.518, -1.289, -13.19], [-7.595, -4.424, -13.155], [-4.554, -1.337, -13.15], [-6.108, -5.784, -13.067], [-9.082, -5.783, -13.056], [-3.036, -2.877, -12.875], [-6.078, -2.879, -12.876], [-4.557, -4.222, -11.089], [-1.518, -1.542, -11.076], [-7.594, -4.21, -11.057], [-4.555, -1.556, -11.042], [-3.038, -2.886, -10.859], [-6.077, -2.886, -10.859], [-4.555, -5.783, -10.038], [-7.593, -5.784, -10.019], [-6.069, -5.755, -9.035], [-3.041, -5.755, -9.035], [-3.037, -2.908, -8.972], [-6.077, -2.907, -8.972], [-4.557, -2.887, -7.882], [-1.518, -2.885, -7.881], [-3.037, -0.056, -7.044], [-6.076, -0.056, -7.045], [-4.556, -1.264, -7.061], [-1.518, -1.265, -7.053], [-4.556, -4.469, -6.933], [-7.594, -4.468, -6.932], [-3.038, -5.66, -5.094], [-6.076, -5.66, -5.094], [-3.038, -3.038, -4.931], [-6.076, -3.038, -4.931], [-7.596, -4.247, -4.864], [-4.557, -4.247, -4.864], [-6.076, -1.428, -4.054], [-3.038, -1.428, -4.054], [-4.557, -1.385, -3.02], [-1.519, -1.385, -3.02], [-7.596, -4.382, -2.931], [-4.557, -4.382, -2.931], [-6.076, -4.339, -1.897], [-3.038, -4.339, -1.897], [-4.557, -1.52, -1.087], [-1.519, -1.52, -1.087], [-3.038, -2.729, -1.02], [-6.076, -2.729, -1.02], [-3.038, -0.118, -0.913], [-6.076, -0.118, -0.913], [-4.557, -1.303, 0.913], [-1.519, -1.303, 0.913], [-7.596, -4.5, 1.02], [-4.557, -4.5, 1.02], [-6.076, -5.709, 1.087], [-3.038, -5.709, 1.087], [-4.557, -2.89, 1.897], [-1.519, -2.89, 1.897], [-3.038, -2.847, 2.931], [-6.076, -2.847, 2.931], [-3.038, -0.036, 3.02], [-6.076, -0.036, 3.02], [-4.557, -5.802, 4.054], [-7.596, -5.802, 4.054], [-3.038, -2.982, 4.864], [-6.076, -2.982, 4.864], [-7.596, -4.192, 4.931], [-4.557, -4.192, 4.931], [-1.524, -1.573, 5.078], [-4.552, -1.573, 5.078], [-6.077, -2.763, 6.914], [-3.037, -2.753, 6.936], [-6.076, -0.139, 6.987], [-3.04, -0.152, 7.063], [-1.511, -1.351, 7.028], [-4.568, -1.352, 7.029], [-3.036, -4.353, 7.857], [-6.077, -4.331, 7.89], [-4.544, -4.346, 8.957], [-7.608, -4.347, 8.961], [-1.468, -1.442, 9.003], [-4.608, -1.444, 9.005], [-3.038, -1.51, 9.889], [-6.077, -1.369, 10.098], [-4.548, -4.171, 10.849], [-7.607, -4.173, 10.857], [-6.079, -3.01, 10.96], [-3.038, 0.009, 10.986], [-3.036, -2.977, 11.02], [-3.042, -5.618, 11.166], [-4.74, -4.503, 12.805], [-7.414, -4.523, 12.828], [-3.062, -0.205, 12.846], [-3.027, -5.427, 13.28], [-4.575, -1.176, 13.411], [-1.517, -1.1, 13.5], [-4.841, -2.987, 14.117], [-7.39, -2.882, 14.246], [-3.052, -3.716, 14.338], [-4.942, -0.236, 16.881], [-1.872, -2.177, 17.008], [-4.94, -4.124, 17.017], [-7.035, -4.177, 18.686], [-0.898, -0.23, 18.693], [-3.991, -2.128, 18.664], [-6.056, -2.185, 20.52], [-3.019, -4.103, 20.528], [-3.01, -0.246, 20.522], [-7.002, -4.112, 22.326], [-0.924, -0.249, 22.32], [-3.969, -2.173, 22.323], [-4.905, -4.114, 24.114], [-4.918, -0.242, 24.116], [-1.879, -2.177, 24.116], [-7.0, -4.117, 25.905], [-0.93, -0.274, 25.939], [-3.967, -2.139, 25.94]]}, "structure_relaxed_in_r2scan": {"lattice_angstrom": [[-6.077, 0.0, 0.0], [-3.038, -5.808, 0.0], [1.527, 1.691, 43.579]], "species": ["Te", "Te", "Te", "Ti", "Ti", "Ti", "Ti", "O", "O", "O", "O", "O", "O", "O", "O", "Ga", "Ga", "Ga", "Ga", "O", "O", "O", "O", "Ga", "Ga", "Ga", "Ga", "O", "O", "O", "O", "O", "O", "O", "O", "Ga", "Ga", "Ga", "Ga", "O", "O", "O", "O", "Ga", "Ga", "Ga", "Ga", "O", "O", "O", "O", "O", "O", "O", "O", "Ga", "Ga", "Ga", "Ga", "O", "O", "O", "O", "Ga", "Ga", "Ga", "Ga", "O", "O", "O", "O", "O", "O", "O", "O", "Ga", "Ga", "Ga", "Ga", "O", "O", "O", "O", "Ga", "Ga", "Ga", "Ga", "O", "O", "O", "O", "O", "O", "Ti", "Ti", "O", "O", "Ga", "Ga", "O", "Te", "Te", "Te", "Ti", "Ti", "Ti", "Te", "Te", "Te", "Ti", "Ti", "Ti", "Te", "Te", "Te", "Ti", "Ti", "Ti"], "cartesian_positions_angstrom": [[-4.506, -5.797, -15.917], [-7.59, -3.866, -15.922], [-4.546, -1.915, -15.919], [-4.562, -4.516, -13.174], [-1.526, -1.239, -13.171], [-7.607, -4.393, -13.19], [-4.568, -1.366, -13.189], [-6.143, -5.782, -13.096], [-9.059, -5.782, -13.075], [-3.035, -2.869, -12.842], [-6.077, -2.882, -12.848], [-4.552, -4.217, -11.044], [-1.512, -1.541, -11.03], [-7.595, -4.216, -11.043], [-4.556, -1.543, -11.031], [-3.036, -2.879, -10.861], [-6.074, -2.884, -10.862], [-4.554, -5.779, -10.018], [-7.594, -5.78, -10.017], [-6.074, -5.755, -9.003], [-3.036, -5.754, -9.001], [-3.036, -2.901, -8.944], [-6.074, -2.903, -8.945], [-4.555, -2.883, -7.874], [-1.516, -2.883, -7.875], [-3.037, -0.062, -7.04], [-6.075, -0.062, -7.039], [-4.556, -1.27, -7.01], [-1.518, -1.27, -7.01], [-4.556, -4.466, -6.896], [-7.594, -4.466, -6.897], [-3.038, -5.652, -5.057], [-6.076, -5.652, -5.057], [-3.038, -3.038, -4.931], [-6.076, -3.038, -4.931], [-7.596, -4.247, -4.864], [-4.557, -4.247, -4.864], [-6.076, -1.428, -4.054], [-3.038, -1.428, -4.054], [-4.557, -1.385, -3.02], [-1.519, -1.385, -3.02], [-7.596, -4.382, -2.931], [-4.557, -4.382, -2.931], [-6.076, -4.339, -1.897], [-3.038, -4.339, -1.897], [-4.557, -1.52, -1.087], [-1.519, -1.52, -1.087], [-3.038, -2.729, -1.02], [-6.076, -2.729, -1.02], [-3.038, -0.118, -0.913], [-6.076, -0.118, -0.913], [-4.557, -1.303, 0.913], [-1.519, -1.303, 0.913], [-7.596, -4.5, 1.02], [-4.557, -4.5, 1.02], [-6.076, -5.709, 1.087], [-3.038, -5.709, 1.087], [-4.557, -2.89, 1.897], [-1.519, -2.89, 1.897], [-3.038, -2.847, 2.931], [-6.076, -2.847, 2.931], [-3.038, -0.036, 3.02], [-6.076, -0.036, 3.02], [-4.557, -5.802, 4.054], [-7.596, -5.802, 4.054], [-3.038, -2.982, 4.864], [-6.076, -2.982, 4.864], [-7.596, -4.192, 4.931], [-4.557, -4.192, 4.931], [-1.523, -1.582, 5.038], [-4.554, -1.582, 5.039], [-6.079, -2.767, 6.872], [-3.039, -2.759, 6.886], [-6.078, -0.136, 6.931], [-3.041, -0.143, 6.981], [-1.513, -1.347, 7.025], [-4.567, -1.349, 7.027], [-3.038, -4.359, 7.85], [-6.082, -4.343, 7.878], [-4.549, -4.355, 8.909], [-7.609, -4.358, 8.918], [-1.485, -1.441, 8.957], [-4.596, -1.443, 8.962], [-3.039, -1.5, 9.904], [-6.081, -1.389, 10.063], [-4.557, -4.22, 10.841], [-7.601, -4.218, 10.862], [-6.082, -3.034, 10.884], [-3.033, 0.024, 10.962], [-3.038, -3.015, 10.941], [-3.054, -5.648, 11.115], [-4.73, -4.494, 12.769], [-7.433, -4.552, 12.793], [-3.076, -0.244, 12.9], [-3.029, -5.403, 13.319], [-4.591, -1.21, 13.413], [-1.504, -1.065, 13.555], [-4.883, -3.033, 14.111], [-7.402, -2.835, 14.368], [-3.054, -3.71, 14.36], [-4.914, -0.213, 16.905], [-1.844, -2.152, 17.032], [-4.909, -4.099, 17.036], [-7.014, -4.149, 18.696], [-0.871, -0.225, 18.701], [-3.975, -2.115, 18.684], [-6.054, -2.168, 20.534], [-3.015, -4.09, 20.535], [-3.008, -0.234, 20.531], [-6.998, -4.107, 22.322], [-0.919, -0.224, 22.318], [-3.964, -2.165, 22.322], [-4.896, -4.104, 24.109], [-4.908, -0.235, 24.116], [-1.869, -2.165, 24.113], [-6.989, -4.106, 25.906], [-0.934, -0.244, 25.937], [-3.966, -2.159, 25.942]]}}], "notes_on_the_results": {"notes": ["in cell 1 one or more of the contact's atoms have at least four O neighbours, as in their oxide, which the mixed layer's thickness can miss; the barrier is that of this reacted interface", "in cell 1 the two interfaces together hold much more O than the semiconductor's formula gives, as the search could add and remove atoms; a real contact with less O to draw on could have another barrier", "at electron barriers under 0.31 eV the Fermi level is inside r²SCAN's own conduction band, whose electrons may hold the barrier up", "a negative interface energy may mean that the two crystals gain by reacting, or may come from where a free chemical potential was put in its range. The barrier is that of the arrangements found, and another search could give a different one", "the search could add or remove atoms at the chemical potentials given, as if from a reservoir, and the interface energy includes what that gained; had the two crystals been their only source, with pure elements left over, the same cells would give −0.86 J/m², or less if those elements reacted in turn", "the valence edge is the highest level on the k-mesh, without spin–orbit coupling, so the gap and the hole barrier may be a little over this method's converged values"]}, "run_times": ["structure search with the learned potential PET-MAD (118 atoms): 566 s on 16 vCPUs (AMD EPYC).", "r²SCAN relaxation (118 atoms): 157 s on 16 vCPUs (AMD EPYC).", "r²SCAN single point (118 atoms): 859 s on 16 vCPUs (AMD EPYC)."]}